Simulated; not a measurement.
{"formula": "SrCl2", "space_group": "Fm-3m", "property": "the elastic constants, and the bulk, shear and Young's moduli", "method": {"name": "small strains, starting from the crystal as relaxed in SCAN", "program": "VASP 6.6.1", "run_in": "SCAN", "as_run": ["VASP strained the relaxed crystal, in SCAN."], "in_general": "The cell is strained slightly along each independent direction, its atoms are relaxed, and the elastic constants are read from the stresses, in the ground state's own method and magnetic order. The moduli are Hill's means for a dense polycrystal at 0 K. They say how a perfect crystal gives at first, and nothing of when it yields or breaks. Our DFT code, VASP or ABINIT gives the forces and stresses, and our own scripts fit the constants to them. Outside our DFT code they also relax the atoms, and they correct VASP's stress for its cutoff."}, "notes": ["VASP strained the relaxed crystal, in SCAN."], "structure": {"cell": {"a": 6.942}, "sites": [["Sr", "4a", 0, 0, 0], ["Cl", "8c", 0.25, 0.25, 0.25]], "relaxed_in": "SCAN", "starting_structure": "a measured one from the Crystallography Open Database"}, "values": {"bulk_modulus_in_GPa": 42, "shear_modulus_in_GPa": 19, "Young's_modulus_in_GPa": 50}, "notes_on_the_results": {"notes": ["Elastic constants in GPa (atoms relaxed under strains of about 1%): C₁₁ = 81.1, C₁₂ = 22.8, C₄₄ = 14.3.", "A polycrystal, by Hill's mean: bulk modulus 42.2 GPa, shear modulus 19.1 GPa, Young's modulus 49.8 GPa, Poisson's ratio 0.30."]}, "run_times": {"this_calculation": ["The learned potential PET-OMat, finite-difference Hessian to precondition DFT's relaxation, 2 runs (3 atoms): 10 to 11 s each on 4 vCPUs (Intel Xeon).", "VASP, SCAN relaxation in a fixed cell for the elastic constants, 2 runs (3 atoms, 6×6×6 k-mesh): 1.9 min (3 steps) and 2.5 min (4 steps) on 4 vCPUs (Intel Xeon).", "Together these used 19 vCPU-minutes."]}}